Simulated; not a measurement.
{"material": "amorphous TiO₂", "defect": "Sb in place of Ti", "method": "These results are calculated by density functional theory, in the hybrid HSE06 unless a key names another functional. The film is modelled by 6 periodic cells, with no surface, which were chosen from 8 for a low energy and a wide gap. First the learned potential PET-MAD-S 1.6 quenched them from the melt at about 50 K/ps, with springs to keep hot anions from pairing. r²SCAN then aged each by keeping whichever of over 100 local disturbances lowered it, and r²SCAN+rVV10 relaxed it to zero stress. Plain r²SCAN then relaxed its atoms once more. Each site is a random Ti atom of a cell. The film only relaxes about the defect, and isn't melted or annealed with it, so an impurity that was there during growth may be bonded otherwise. Our plane-wave PAW DFT code relaxed each charge at fixed volume and spin, first in r²SCAN (500 eV) from distorted starts and from the neighbouring charges' structures, and then in HSE06 (450 eV) from the best of those, at Γ. Spin–orbit coupling and zero-point motion are left out. Charged cells have Kumagai and Oba's correction, and vertical levels that of Gake et al., both in our own code, with the film's dielectric constants from perturbation theory in r²SCAN, at Γ in one to three of its cells.", "known_error": "In our tests, mostly on vacancies, H and main-group guests in oxides and nitrides, a site's thermodynamic level in HSE06 moved by 0.05 eV in VASP at the same structures (root mean square), by 0.2 in a cell four times as large, and by 0.2 with 60% more starts, which moved a mean of six sites by 0.1. Most hardly moved, and a few by 1 eV or more. Those starts moved HSE06's vertical levels by 0.4 eV, and formation energies in both HSE06 and r²SCAN by 0.2, apart from two sites in Si₃N₄. Where we compared them, HSE06's gaps of such cells lay from about 1.5 eV under measured ones (SiO₂ and AlN) to about 1 over (Nb₂O₅), so whether a level near an edge is in a real film's gap isn't settled.", "check_against_measurements": "In HSE06, eleven vertical levels in amorphous oxides were 0.9 eV from measured absorption, photoemission and detrapping energies (root mean square), which misses our bar of 0.6, though an absorption also has the attraction that these leave out. The error in a change was 1.2 eV, against 2.1 for predicting none. HSE06's thermodynamic levels in two silicate glasses failed against redox potentials in melts: under 80% of pairs were in order, and changes were worse than predicting none. A melt compensates each charge and these cells don't, and the errors follow the defect's charge, by about 1 eV for each unit.", "definitions": "A level is the Fermi level at which two relaxed charges are equal in energy, whatever barrier lies between them. A vertical level keeps the atoms of its first charge, and has no attraction between electron and hole. Each method's edges are its own highest filled and lowest empty levels of the same cell with nothing added. They can be tail states, and they and the film's own traps can lie on the miscoordinated atoms that a fast quench leaves. U is the level at which a charge gains an electron less that at which it loses one. It is given only at sites where every carrier is on or beside the defect, and the spin on the Sb changes in both steps with no bond between anions made or broken, so its mean needn't be the difference of the mean levels. A carrier counts as spread if under about half of it lies in a sphere of 15 atoms' volume. So small a cell can't hold a shallow, hydrogen-like state. A state with no unpaired electron is spin-restricted. Each method has its own state of each charge, which is the lowest that it found, except that one with a spread carrier has to be 0.7 eV lower to count, and one with a carrier trapped elsewhere 0.5 eV. Charges that weren't tried can be lower, as the film itself can trap further carriers. A bond is any contact within 0.45 Å of the covalent radii's sum that no third atom bridges at over 80°. Formation energies have the Fermi level at the method's own valence edge, and exchange atoms with rhombohedral Sb and ω-Ti. They leave out what the glass itself gained, where undoing the defect shows a gain. If the Sb held all the change, its formal valence would be the charge plus 4. An atom's spin or share is that in its Voronoi cell.", "charges_tried": ["+1", "0", "−1"], "site": "1 of 6", "place_angstrom": [1.29, 10.05, 4.34], "bonds_of_the_Ti_that_was_there_in_r2scan": "O at 1.87, O at 1.89, O at 1.91, O at 1.99, O at 2.06, O at 2.20 Å", "the_host_cells_atoms_by_number_of_bonds_in_r2scan": {"O": {"2": 14, "3": 55, "4": 3}, "Ti": {"4": 1, "5": 11, "6": 22, "7": 2}}, "structure_before_relaxing_made_from_the_r2scan_host": {"lattice_angstrom": [[10.664, 0.099, 0.021], [0.099, 10.546, 0.112], [0.021, 0.118, 11.075]], "positions_angstrom": {"O1": [8.8, 3.4, 10.56], "O2": [9.72, 7.33, 10.16], "O3": [4.75, 6.49, 8.78], "O4": [3.1, 1.81, 10.62], "O5": [5.94, 9.86, 2.09], "O6": [5.13, 2.06, 8.07], "O7": [6.82, 10.5, 8.27], "O8": [3.29, 4.92, 2.75], "O9": [7.16, 10.32, 5.16], "O10": [10.29, 5.09, 1.02], "O11": [1.79, 2.48, 8.04], "O12": [2.86, 7.14, 7.31], "O13": [4.77, 0.85, 5.67], "O14": [10.26, 10.37, 5.11], "O15": [7.7, 7.9, 4.35], "O16": [4.46, 7.49, 2.28], "O17": [3.17, 9.18, 0.49], "O18": [6.52, 1.99, 11.0], "O19": [8.03, 10.03, 11.21], "O20": [10.56, 7.24, 7.83], "O21": [1.97, 7.42, 9.89], "O22": [2.68, 9.36, 2.98], "O23": [3.44, 0.05, 8.22], "O24": [3.84, 6.53, 4.94], "O25": [1.55, 10.35, 9.68], "O26": [4.18, 1.03, 3.21], "O27": [5.15, 9.0, 4.48], "O28": [8.65, 10.0, 3.05], "O29": [1.54, 6.83, 1.8], "O30": [9.84, 3.79, 7.91], "O31": [1.67, 1.27, 3.7], "O32": [7.6, 3.96, 4.65], "O33": [9.68, 2.14, 3.57], "O34": [9.09, 7.87, 1.73], "O35": [2.23, 4.7, 11.14], "O36": [9.08, 6.11, 3.54], "O37": [8.79, 5.57, 6.03], "O38": [9.51, 9.46, 8.94], "O39": [1.17, 9.17, 7.6], "O40": [0.3, 9.16, 2.86], "O41": [4.83, 3.27, 4.34], "O42": [8.1, 3.45, 1.87], "O43": [4.47, 4.78, 6.66], "O44": [0.3, 9.07, 0.34], "O45": [8.47, 1.62, 6.17], "O46": [6.2, 7.94, 11.08], "O47": [2.41, 3.32, 5.16], "O48": [3.74, 4.14, 9.2], "O49": [6.92, 1.63, 3.42], "O50": [5.19, 10.28, 10.47], "O51": [0.47, 2.68, 10.43], "O52": [5.61, 3.86, 1.54], "O53": [7.49, 5.64, 0.33], "O54": [6.21, 4.44, 9.73], "O55": [10.56, 7.53, 4.98], "O56": [2.18, 8.62, 5.2], "O57": [6.32, 6.72, 5.97], "O58": [9.71, 1.13, 1.04], "O59": [5.24, 8.75, 7.02], "O60": [1.5, 4.92, 8.7], "O61": [6.12, 5.5, 3.34], "O62": [4.41, 6.05, 11.19], "O63": [0.78, 4.79, 3.56], "O64": [0.85, 3.05, 1.94], "O65": [8.29, 8.88, 6.92], "O66": [8.31, 1.38, 9.09], "O67": [10.45, 3.67, 5.52], "O68": [1.2, 5.61, 6.14], "O69": [10.38, 1.09, 7.86], "O70": [7.39, 6.85, 8.74], "O71": [2.15, 0.57, 5.9], "O72": [7.06, 3.81, 7.34], "Ti73": [9.82, 2.92, 1.1], "Ti74": [3.1, 5.91, 9.79], "Ti75": [6.64, 3.42, 3.13], "Ti76": [5.33, 3.8, 8.12], "Ti77": [3.32, 10.65, 10.24], "Ti78": [4.73, 5.55, 1.94], "Ti79": [8.93, 7.76, 8.34], "Ti80": [7.44, 5.97, 4.61], "Ti81": [0.98, 4.05, 7.27], "Ti82": [3.41, 1.68, 4.71], "Ti83": [3.72, 8.1, 3.95], "Ti84": [9.38, 8.11, 3.58], "Ti85": [5.81, 10.7, 3.7], "Ti86": [1.64, 8.59, 1.57], "Ti87": [0.62, 2.85, 3.87], "Ti88": [0.65, 8.61, 9.5], "Ti89": [4.6, 6.89, 6.95], "Ti90": [9.83, 2.5, 9.2], "Ti91": [6.24, 6.41, 10.04], "Ti92": [1.54, 0.41, 7.6], "Ti93": [1.39, 4.95, 1.73], "Ti94": [1.28, 7.54, 6.52], "Ti95": [9.12, 6.42, 0.58], "Ti96": [3.77, 4.58, 4.9], "Ti97": [5.05, 0.29, 7.38], "Ti98": [10.35, 5.62, 4.93], "Ti99": [9.4, 9.91, 1.3], "Ti100": [5.06, 8.83, 0.93], "Ti101": [8.68, 0.77, 4.37], "Ti102": [2.23, 3.2, 9.84], "Ti103": [8.46, 3.6, 6.33], "Ti104": [6.75, 8.65, 5.86], "Ti105": [7.0, 3.58, 0.18], "Ti106": [6.84, 0.49, 10.09], "Ti107": [8.76, 10.77, 7.73], "Sb108": [1.29, 10.05, 4.34]}}, "gap_in_hse06_ev": 4.27, "gap_in_r2scan_ev": 3.01, "levels": [{"charges": "+1/0", "above_valence_edge_in_hse06_ev": 3.7, "below_conduction_edge_in_hse06_ev": 0.57, "above_valence_edge_in_r2scan_ev": 2.91}, {"charges": "0/−1", "above_valence_edge_in_hse06_ev": 2.12, "below_conduction_edge_in_hse06_ev": 2.15, "above_valence_edge_in_r2scan_ev": 1.52}, {"charges": "+1/−1", "above_valence_edge_in_hse06_ev": 2.91, "below_conduction_edge_in_hse06_ev": 1.36, "above_valence_edge_in_r2scan_ev": 2.21}], "vertical_levels": [{"from_charge": "0", "to_charge": "+1", "above_valence_edge_in_hse06_ev": 1.86, "below_conduction_edge_in_hse06_ev": 2.4}, {"from_charge": "0", "to_charge": "−1", "above_valence_edge_in_hse06_ev": 3.58, "below_conduction_edge_in_hse06_ev": 0.69}, {"from_charge": "−1", "to_charge": "0", "above_valence_edge_in_hse06_ev": 0.77, "below_conduction_edge_in_hse06_ev": 3.5}], "u_by_charge_in_hse06_ev": {"0": -1.58}, "states_in_hse06": [{"charge": "+1", "unpaired_electrons": 0, "lowest_of_the_charges_tried_at_fermi_levels": "below 2.91 eV", "formation_energy_in_r2scan_ev": 3.71, "correction_included_in_hse06_ev": 0.12, "bonds_of_the_added_Sb": "O at 1.94, O at 1.94, O at 1.96, O at 2.02, O at 2.05, O at 2.06 Å", "unpaired_electrons_tried_in_either_method": [0], "starts": {"HSE06": 2, "r²SCAN": 7}, "largest_force_ev_per_angstrom": 0.02}, {"charge": "0", "unpaired_electrons": 1, "carriers": "on or beside the defect", "formation_energy_in_r2scan_ev": 6.62, "bonds_of_the_added_Sb": "O at 1.97, O at 2.02, O at 2.12, O at 2.15, O at 2.18, O at 2.29 Å", "atoms_with_most_spin": [{"atom": "Sb108", "spin": 0.32}, {"atom": "O31", "spin": 0.13, "from_the_added_atom_angstrom": 2.3, "bonds": "Ti at 1.76, Ti at 1.96, Sb at 2.29 Å"}, {"atom": "O14", "spin": 0.1, "from_the_added_atom_angstrom": 2.0, "bonds": "Ti at 1.85, Sb at 2.02 Å"}], "other_minima": [{"uncorrected_energy_over_this_in_hse06_ev": -0.24, "unpaired_electrons": 1, "carriers": "some trapped elsewhere in the film"}, {"uncorrected_energy_over_this_in_hse06_ev": 0.16, "unpaired_electrons": 1}], "unpaired_electrons_tried_in_either_method": [1], "starts": {"HSE06": 5, "r²SCAN": 10}, "largest_force_ev_per_angstrom": 0.031, "relaxed_positions_of_atoms_that_moved_over_0.15_angstrom": {"O3": [4.69, 6.69, 8.98], "O6": [5.17, 2.06, 8.25], "O8": [3.21, 4.78, 2.41], "O11": [1.67, 2.36, 8.18], "O12": [3.01, 7.15, 7.08], "O13": [4.78, 0.96, 5.84], "O14": [10.13, 10.28, 5.2], "O24": [3.71, 6.37, 4.6], "O26": [4.08, 1.07, 3.42], "O31": [1.76, 1.81, 3.93], "O41": [4.58, 3.4, 4.52], "O43": [4.69, 4.96, 6.89], "O47": [2.51, 3.43, 5.91], "O59": [5.32, 8.86, 7.11], "O60": [1.59, 4.85, 8.58], "Ti73": [9.88, 2.9, 0.92], "Ti75": [6.81, 3.46, 3.05], "Ti76": [5.42, 3.78, 8.25], "Ti82": [3.45, 1.88, 4.91], "Ti87": [0.42, 2.94, 3.77], "Ti89": [4.74, 7.04, 7.21], "Ti96": [3.73, 4.7, 5.37]}}, {"charge": "−1", "unpaired_electrons": 0, "carriers": "on or beside the defect", "lowest_of_the_charges_tried_at_fermi_levels": "above 2.91 eV", "formation_energy_in_r2scan_ev": 8.14, "correction_included_in_hse06_ev": -0.08, "bonds_of_the_added_Sb": "O at 2.00, O at 2.06, O at 2.15, O at 2.20 Å", "other_minima": [{"uncorrected_energy_over_this_in_hse06_ev": 0.17, "unpaired_electrons": 0}], "unpaired_electrons_tried_in_either_method": [0, 2], "starts": {"HSE06": 2, "r²SCAN": 20}, "largest_force_ev_per_angstrom": 0.033, "relaxed_positions_of_atoms_that_moved_over_0.15_angstrom": {"O3": [4.64, 6.74, 9.05], "O5": [5.75, 9.98, 2.13], "O6": [5.2, 2.05, 8.36], "O8": [3.19, 4.73, 2.39], "O11": [1.54, 2.36, 8.29], "O12": [3.08, 7.17, 6.97], "O13": [4.9, 1.0, 5.9], "O14": [10.03, 10.07, 5.1], "O17": [3.21, 9.04, 0.36], "O22": [2.73, 9.18, 2.77], "O24": [3.63, 6.32, 4.51], "O26": [3.95, 0.99, 3.58], "O29": [1.57, 6.76, 1.65], "O31": [1.95, 2.39, 4.07], "O33": [9.69, 1.9, 3.63], "O40": [0.29, 9.02, 2.72], "O41": [4.58, 3.47, 4.65], "O43": [4.8, 5.05, 6.97], "O44": [0.25, 8.95, 0.24], "O47": [2.65, 3.52, 6.26], "O49": [6.7, 1.71, 3.4], "O57": [6.21, 6.84, 5.93], "O59": [5.34, 8.9, 7.15], "O66": [8.47, 1.33, 9.13], "O69": [10.38, 0.97, 7.75], "O70": [7.27, 6.94, 8.75], "O71": [2.2, 0.78, 6.03], "Ti73": [9.87, 2.86, 0.93], "Ti74": [3.08, 5.83, 9.94], "Ti75": [6.83, 3.46, 3.07], "Ti76": [5.43, 3.78, 8.29], "Ti82": [3.46, 1.94, 5.06], "Ti85": [5.65, 10.77, 3.76], "Ti86": [1.64, 8.46, 1.39], "Ti87": [0.4, 3.0, 3.8], "Ti89": [4.79, 7.09, 7.28], "Ti90": [10.01, 2.4, 9.09], "Ti96": [3.76, 4.77, 5.5], "Ti97": [5.1, 0.35, 7.51], "Ti101": [8.66, 0.62, 4.39], "Sb108": [1.28, 10.17, 4.11]}}]}